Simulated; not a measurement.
{"formula": "ZnNiAl4O8", "space_group": "R3m", "property": "relaxed structure and formation energy", "method": {"name": "r²SCAN+U (U = 2.4 eV on Ni)", "program": "dft", "known_error": "On oxides and halides with a U in our tests, it missed measured formation enthalpies by 0.03 eV per atom and volumes by 1% on average. Its competing phases and elements may have used any of our builds. Put on one zero, their energies agreed within 0.13 meV per atom in nine of ten, but about one magnetic run in fifty ended in another state."}, "notes": ["A learned potential took the relaxation's first steps, and DFT finished it. No distortion of lower symmetry was looked for, except any that an order of spins or orbitals brings, so the crystal may be unstable against one.", "The hull is built from a list of measured and predicted phases of these elements, in the same method. Most of those were relaxed by a learned potential and then loosely by DFT, which in a few left the potential's cell as it was.", "The energies of the metals with a U, and of O₂, F₂ and Cl₂, each have a shift that is fitted to measured formation enthalpies.", "A label such as Al1 counts that element's sites, in the structure's order.", "The formation energy is relative to hcp Zn, Ni's fitted energy, fcc Al and O₂'s fitted energy.", "Our list of phases has no other structure of this formula, so none was compared.", "Its gap is called direct or indirect in the zone of the magnetic cell, which is twice as large as the crystal's primitive cell and folds its bands.", "In our tests on oxides of divalent Mn or Ni, the gap in r²SCAN with a U was mostly too narrow, by up to 1.8 eV.", "r²SCAN+U can choose the wrong magnetic order, or give one to a crystal that really has none.", "With a U, an order of the d orbitals can distort a crystal far more than it really does."], "caution": "Some of these results are doubtful; see the notes after them.", "values": {"formation_energy_eV_per_atom": -2.856, "energy_above_hull_meV_per_atom": 31, "band_gap_eV": 3.2, "gap_is_direct": false, "least_direct_gap_eV": 3.26, "density_g_per_cm3": 4.52, "volume_Å3_per_atom": 9.44, "magnetic_order": "antiferromagnetic", "kind_of_order_is_decided_in_this_method": true, "net_moment_μB_per_formula_unit": 0.0, "dimensions_of_bonding": 3, "is_polar": false, "nearest_neighbours_Å": {"Al–O": 1.9, "Zn–O": 1.94, "Ni–O": 1.95}, "neighbours": {"Zn": "4 O (3 at 1.94 and 1 at 1.96 Å) [ZnO₄ tetrahedron]", "Ni": "4 O (3 at 1.95 and 1 at 1.96 Å) [NiO₄ tetrahedron]", "Al1 and Al2": "6 O at 1.90 to 1.93 Å [AlO₆ octahedron, angles 82 to 97°]", "O1 and O4": "3 Al at 1.90 to 1.93 Å and 1 Ni at 1.95 to 1.96 Å", "O2 and O3": "3 Al at 1.91 to 1.92 Å and 1 Zn at 1.94 to 1.96 Å"}, "shortest_distances_of_other_pairs_Å": {"Al–Al": 2.84, "Ni–Al": 3.33, "Zn–Al": 3.34, "Zn–Ni": 3.48}, "lowest_mixture_of_other_formulas": [{"formula": "NiAl2O4", "space_group": "P4_122", "share_of_atoms": 0.5, "formation_energy_eV_per_atom": -2.794, "structure_is_from": "OQMD"}, {"formula": "ZnAl2O4", "space_group": "Fd-3m", "share_of_atoms": 0.5, "formation_energy_eV_per_atom": -2.981, "structure_is_from": "the Materials Project"}], "energy_above_that_mixture_meV_per_atom": 31}, "structure": {"cell": {"a": 5.697, "c": 14.111}, "sites": [["Zn", "3a", 0, 0, 0], ["Ni", "3a", 0, 0, 0.2532], ["Al", "3a", 0, 0, 0.625], ["Al", "9b", 0.1669, 0.8331, 0.4589], ["O", "3a", 0, 0, 0.3919], ["O", "3a", 0, 0, 0.861], ["O", "9b", 0.1477, 0.8523, 0.713], ["O", "9b", 0.1845, 0.8155, 0.2033]], "relaxed_in": "r²SCAN+U (U = 2.4 eV on Ni)", "before_relaxation": {"source": "a calculated one, made by putting other elements into a structure from the Materials Project or the Crystallography Open Database and relaxing it with the learned potential PET-OMat", "space_group": "F-43m", "cell": {"a": 8.172}, "sites": [["Zn", "4a", 0, 0, 0], ["Ni", "4c", 0.25, 0.25, 0.25], ["Al", "16e", 0.6249, 0.6249, 0.6249], ["O", "16e", 0.3893, 0.3893, 0.3893], ["O", "16e", 0.8606, 0.8606, 0.8606]]}}, "notes_on_the_results": {"notes": ["The crystal's structure is within 0.1 Å of space group F-43m.", "The crystal's relaxation began in space group F-43m with 14 atoms in the primitive cell, and didn't keep that symmetry.", "Through its 4 O, Zn shares corners with 12 Al. Through its 4 O, Ni shares corners with 12 Al. Through its 6 O, each Al shares edges with 6 Al, and corners with 3 Zn and 3 Ni.", "Occupations of the d shells' natural orbitals, out of 1 for each spin, with U = 2.4 eV on Ni: Ni, majority 1.00 × 2, 0.99 × 3 and minority 1.00 × 2, 0.99, 0.11 × 2.", "The electrons with a U may settle in several states, and this is the lowest that a search found in this cell. The orbitals with a U have less symmetry than the starting structure, and the atoms were free to follow."]}, "run_times": {"relaxation_and_ground_state": ["r²SCAN+U single point, 2 runs (14 atoms, 4×4×4 k-mesh, spin-polarised): 16 to 20 s each on 4 vCPUs (Intel Xeon).", "r²SCAN+U search for the lowest filling of the orbitals, 3 runs (spin-polarised, light settings): from 10 s (28 atoms, 15 k-points) to 2.1 min (14 atoms, 3×3×3 k-mesh) on 4 vCPUs, summing to 3.8 min.", "r²SCAN+U single point, 13 runs: from 8 s (14 atoms, 4×4×4 k-mesh, spin-polarised, light settings) to 31 s (28 atoms, 32 k-points, spin-polarised, light settings) on 4 vCPUs, summing to 3.5 min.", "r²SCAN+U relaxation, 2 runs (14 atoms, 4×4×4 k-mesh, spin-polarised): 17 s (2 steps) and 19 s (6 steps) on 4 vCPUs (Intel Xeon).", "r²SCAN+U relaxation, 3 runs (spin-polarised): from 8 s (14 atoms, 400 k-points, 2 steps) to 29 s (28 atoms, 200 k-points, 2 steps) on 16 vCPUs, summing to 56 s.", "r²SCAN+U relaxation (14 atoms, 7×7×7 k-mesh, spin-polarised, 2 steps): 4 s on one H100 GPU.", "r²SCAN+U single point with band energies (28 atoms, 200 k-points, bands at 91 k-points, spin-polarised): 39 s on 16 vCPUs (AMD EPYC).", "r²SCAN+U single point with band energies (28 atoms, 200 k-points, bands at 31 k-points, spin-polarised): 4 s on one H100 GPU.", "Together these used 59 vCPU-minutes and 8 s of an H100."]}}